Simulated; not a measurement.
{"formula": "K2MgRh2O6", "space_group": "R-3", "property": "magnetic ground state among collinear orders", "method": {"name": "r²SCAN", "program": "dft", "known_error": "On oxides and halides that come out as metals without a U in our tests, it told rightly whether a magnet has a net moment or is an antiferromagnet in 25 of 44, and gave moments to 32 of 38 that have no magnetic order. Its competing phases and elements may have used any of our builds. Put on one zero, their energies agreed within 0.13 meV per atom in nine of ten, but about one magnetic run in fifty ended in another state."}, "notes": ["The moments are spins alone, and a site's is that within a sphere whose radius is about 0.4 of its atom's shortest bond. That holds only a third to three quarters of a 4d or 5d ion's spin.", "Without a U, r²SCAN can turn an insulating oxide or halide with moments into a metal.", "r²SCAN can give a metal moments that are too large, or that the real one lacks, and can choose the wrong order."], "caution": "Some of these results are doubtful; see the notes after them.", "values": {"magnetic_order": "ferromagnetic", "kind_of_order_is_decided_in_this_method": false, "net_moment_μB_per_formula_unit": 2.0, "magnetisation_T": 0.16, "site_moments_μB": {"Rh": 0.54, "O": 0.11}, "spin_polarisation_at_fermi_level_percent": -100, "whole_band_gap_of_the_insulating_spin_eV": 2.64, "list_of_orders": [{"order": "parallel spins", "energy_meV_per_magnetic_atom": 0}, {"order": "spins opposed in none of the Rh–Rh pairs at 3.03 Å, none at 6.06 Å and all at 6.16 Å", "energy_meV_per_magnetic_atom": 0.2}, {"order": "spins opposed in 1/3 of the Rh–Rh pairs at 3.03 Å, 2/3 at 6.06 Å and all at 6.16 Å", "energy_meV_per_magnetic_atom": 41}, {"order": "spins opposed in 1/3 of the Rh–Rh pairs at 3.03 Å, all at 6.06 Å and all at 6.16 Å", "energy_meV_per_magnetic_atom": 67}, {"order": "spins opposed in all of the Rh–Rh pairs at 3.03 Å, all at 6.06 Å and all at 6.16 Å", "energy_meV_per_magnetic_atom": 108}]}, "structure": {"cell": {"a": 5.244, "c": 18.683}, "sites": [["K", "6c", 0, 0, 0.1657], ["Mg", "3a", 0, 0, 0], ["Rh", "6c", 0, 0, 0.3353], ["O", "18f", 0.0047, 0.3469, 0.9441]], "relaxed_in": "r²SCAN", "starting_structure": "a calculated one, made by putting other elements into a structure from the Materials Project or the Crystallography Open Database and relaxing it with the learned potential PET-OMat"}, "ground_state": {"method": "r²SCAN", "program": "dft", "energy_above_hull_meV_per_atom": 48}, "notes_on_the_results": {"notes": ["By their coarse meshes of k-points, the list's energies can be several meV off.", "The polarisation is averaged over about 0.1 eV, and is negative since it favours the minority spin.", "The magnetic order is undecided, since the lowest states are too close to rank with confidence. One of them has opposed spins and no net moment, and the values are for another.", "This is the lowest state found from 14 collinear starts. The list's distances and energies, per Rh, are from rougher runs with fewer k-points, on the structure relaxed from parallel spins. With the full k-points, and relaxed only where that promised a gain, the best other state lies 0.2 meV per Rh higher. The list leaves out further states, from +67 up.", "The Rh ions lie on a symmetry axis and, by a rough count from the net moment, may have their d level partly filled. Uniform strains that split it led to no clearly lower state, but no run started from a Jahn–Teller distortion that alternates from ion to ion. So r²SCAN could have missed a gap that needs such a distortion, or an order of the orbitals or charges.", "It is a half-metal, with its gap in the majority spin.", "The ground state leaves out spin–orbit coupling, which is strong on Rh, and can change or remove the moments, and with them the order and any gap."]}}